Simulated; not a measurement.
{"formula": "LuFe2O4", "space_group": "R-3m", "property": "sound speeds, the Debye temperature, and rough estimates of the thermal conductivity", "method": {"name": "Christoffel's equation for sound, starting from the crystal as relaxed in r²SCAN+D4", "program": "dft", "run_in": "r²SCAN+D4", "by_quantity": ["Debye temperature, longitudinal speed of sound, transverse speed of sound: r²SCAN+D4, from the elastic constants"], "in_general": "The elastic constants, from strained cells in the ground state's own method, give the speeds and the Debye temperature. Cahill's model gives the conductivity of a glass, and Slack's formula a rough one for the crystal, with no scattering calculated and the anharmonicity guessed from Poisson's ratio. In our test on 51 measured crystals, with r²SCAN's elastic constants, Slack's was typically off by a factor of 2.6, either way. The ground state's own program gives the stresses. Our own scripts fit the elastic constants to them, and apply the published formulas."}, "values": {"longitudinal_sound_speed_of_a_polycrystal_in_km/s": 6.02, "shear_sound_speed_of_a_polycrystal_in_km/s": 2.97, "Debye_mean_of_the_sound_speeds_in_km/s": 3.33, "highest_sound_speed_in_any_direction_in_km/s": 6.14, "lowest_sound_speed_in_any_direction_in_km/s": 2.86, "acoustic_impedance_of_a_polycrystal_in_MRayl": 41.9, "Debye_temperature_from_the_elastic_constants_in_K": 434, "least_lattice_thermal_conductivity_at_300_K_by_Cahill's_model_in_W/(m_K)": 1.08, "lattice_thermal_conductivity_at_300_K_by_Slack's_formula_in_W/(m_K)": 6.2}, "structure": {"cell": {"a": 3.411, "c": 24.92}, "sites": [["Lu", "3a", 0, 0, 0], ["Fe", "6c", 0, 0, 0.2128], ["O", "6c", 0, 0, 0.1272], ["O", "6c", 0, 0, 0.2916]], "relaxed_in": "r²SCAN+D4", "starting_structure": "a calculated one from the Materials Project"}, "notes_on_the_results": {"notes": ["Sound, from the elastic constants by the DFT code's r²SCAN+D4: in a polycrystal 6.02 km/s lengthwise and 2.97 in shear, from a bulk modulus of 171 GPa, a shear modulus of 61.4 GPa and a density of 6.96 g/cm³. Its acoustic impedance is 41.9 MRayl.", "The three waves' speeds in km/s are 6.10, 3.11 and 2.86 along a; 5.77, 3.08 and 3.08 along c. Over all directions they range from 2.86 to 6.14.", "Debye temperature: 434 K, from a mean speed of 3.33 km/s, which is over the single crystal's directions and weights the slowest waves most.", "Cahill's model gives 1.08 W/(m K) at 300 K for the conductivity that its lattice would have as a glass, which is roughly the least that it could have.", "Slack's formula gives 6.2 W/(m K) at 300 K, for 7 atoms in the primitive cell and a Grüneisen parameter of 2.05, which is only guessed from Poisson's ratio, 0.34. No scattering of phonons was calculated.", "A scan of these strained cells with the program dftd4 found no sharp step in D4."]}, "run_times": {"this_calculation": ["r²SCAN+D4 relaxation in a fixed cell for the elastic constants, 9 runs (28 atoms, 392 k-points, spin-polarised): from 3.5 min (3 steps) to 13 min (7 steps) on 16 vCPUs, summing to 74 min.", "dftd4, D4 dispersion coefficients under strain (28 atoms): 1 s on 4 vCPUs (Intel Xeon).", "Together these used 20 vCPU-hours."]}}